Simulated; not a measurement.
{"formula": "Sr4IrSn8", "space_group": "Pmm2", "property": "orbital make-up of the electronic states", "method": {"name": "r²SCAN, with Löwdin's projections of the states", "program": "our DFT code", "known_error": "In our tests on 61 crystals, our DFT code and VASP agreed within 0.05 eV on a centre and 1 point on a share nine times in ten, but another choice of orbitals often changes a share by 10 to 60% of itself, and typically moves a centre by 0.1 eV, or by 0.3 for an early metal's d and 0.7 for a metal's p."}, "notes": ["Our DFT code projects the states on free atoms' orbitals, made orthogonal by Löwdin's method, and our own script averages over energy, so counts and shares are approximate.", "A shell's centre is the mean energy of the middle 80% of its filled states, over all its element's atoms, and its marks are the means around their 10% and 90% points. Its count includes its share of the bonds, so a formally empty shell has one too.", "Energies are from the Fermi level, and states are counted down to −12 eV, or −17 for Sn 5s and Sn 5p. A shell may have gaps between its marks, so its centre is a mean and needn't be a level. Weight in a distant band can pull a mark far out, and the centre too.", "Densities of states are of both spins, and are converged to about 5%, except beside narrow peaks and in dips. Those at the Fermi level are averaged over about 0.1 eV, so beside a steep edge they take in its tail.", "The rest of the states lies in shells that aren't named, such as most elements' outer s, or in no orbital, as between the atoms. Most metals' empty p shells aren't projected on, so their neighbours' counts and shares take in part of that weight.", "The empty d shell of Sr is projected on for the shares, and not for the counts.", "The d shell of Sr is wide enough to take in part of the neighbours' states, so its weight at the Fermi level can be too high.", "These states are calculated without spin–orbit coupling, which would split Ir 5d and Sn 5p."], "structure": {"cell": {"a": 4.767, "b": 4.784, "c": 17.112}, "sites": [["Sr", "1a", 0, 0, 0], ["Sr", "1b", 0, 0.5, 0.1726], ["Sr", "1c", 0.5, 0, 0.4807], ["Sr", "1d", 0.5, 0.5, 0.7032], ["Ir", "1a", 0, 0, 0.7967], ["Sn", "1a", 0, 0, 0.3233], ["Sn", "1a", 0, 0, 0.6435], ["Sn", "1b", 0, 0.5, 0.5412], ["Sn", "1b", 0, 0.5, 0.8577], ["Sn", "1c", 0.5, 0, 0.2033], ["Sn", "1c", 0.5, 0, 0.8625], ["Sn", "1d", 0.5, 0.5, 0.3217], ["Sn", "1d", 0.5, 0.5, 0.9861]], "relaxed_in": "r²SCAN", "starting_structure": "a calculated one from the Alexandria database"}, "values": {"filled_shells": {"Ir 5d": {"electrons_per_atom": 8.3, "centre_eV": -2.8, "lower_mark_eV": -4.6, "upper_mark_eV": -1.2}, "Sn 5s": {"electrons_per_atom": 1.6, "centre_eV": -7.15, "lower_mark_eV": -9.5, "upper_mark_eV": -3.0}, "Sn 5p": {"electrons_per_atom": 2.9, "centre_eV": -2.5, "lower_mark_eV": -6.4, "upper_mark_eV": -0.6}}, "states_at_the_fermi_level_per_eV_per_atom": 0.46, "mean_states_per_eV_per_atom_in_ranges_from_the_fermi_level": {"−1.5 to 0 eV": 0.52, "−0.3 to 0 eV": 0.42, "0 to 0.3 eV": 0.64, "0 to 1.5 eV": 0.51}, "shares_at_the_fermi_level_percent": {"Sn 5p": 53, "Sr 4d": 26, "Ir 5d": 7, "Sn 5s": 6, "the rest": 7}, "states_at_the_fermi_level_per_eV_per_atom_of_its_element": {"Sr 4d": 0.38, "Ir 5d": 0.43, "Sn 5s": 0.048, "Sn 5p": 0.4}}, "ground_state": {"method": "r²SCAN", "program": "our DFT code", "energy_above_hull_meV_per_atom": 128, "magnetic_order": "none"}, "notes_on_the_results": {"notes": ["Within 1.5 eV of the Fermi level the density of states, per eV and atom and averaged over about 0.1 eV, is highest (0.69) at the lower end of that range. Within 1.5 eV of the Fermi level it is lowest (0.38) at the upper end of that range."]}, "run_times": {"this_property": ["Our DFT code, r²SCAN single point with density of states, 2 runs (13 atoms, 192 k-points, 784-point k-mesh for the density of states): 3.8 to 4.0 min each on 16 vCPUs (Intel Xeon).", "Of these, the runs added for the analysis of the shells (methods run: r²SCAN) used 65 vCPU-minutes.", "Of these, the runs added for the analysis of the Fermi level (methods run: r²SCAN) used 60 vCPU-minutes.", "A calculation may also rest on runs that weren't added for it."]}}